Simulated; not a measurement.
{"formula": "PbSe2", "space_group": "Pa-3", "property": "effective masses", "method": {"name": "r²SCAN+rVV10 without spin–orbit coupling or phonons, as the bare bands' conductivity masses, averaged over each edge's carriers at 300 K", "program": "The DFT code and BoltzTraP2 26.3.1", "known_error": "In our tests on two lead chalcogenides, of whose gaps spin–orbit coupling takes much, masses without it were about four times the measured ones or more."}, "notes": ["The distance to the next band is the least at one k-point, among the states within 0.1 eV of the edge.", "Spin–orbit coupling splits a degenerate valence top, and in our tests on nine cubic crystals made the holes' density-of-states mass 1.8 times lighter.", "Coordinates of k are in the reciprocal axes of the conventional cell.", "The remaining notes are on the crystal's structure and ground state.", "The ground state's two gaps alone don't show whether spin–orbit coupling has inverted the bands.", "Without spin–orbit coupling, the gap in r²SCAN+rVV10 of a compound of Pb, Bi or Po can be far wider than the real one, as it is in PbTe and Bi₂Te₃.", "With spin–orbit coupling a gap in r²SCAN+rVV10 is usually too narrow, unless the bands are inverted, so it needn't be nearer the real one than the gap without."], "caution": "Some of these results are doubtful; see the notes after them.", "structure": {"cell": {"a": 7.179}, "sites": [["Pb", "4a", 0, 0, 0], ["Se", "8c", 0.4048, 0.4048, 0.4048]], "relaxed_in": "r²SCAN+rVV10", "starting_structure": "a calculated one from the Open Quantum Materials Database"}, "values": {"electron_mass_mₑ": 0.85, "electron_density_of_states_mass_mₑ": 3.8, "effective_density_of_conduction_states_at_300_K_per_cm3": 1.8e+20, "conduction_bottom_at": "near k = (0.44, 0, 0)", "distance_to_the_next_conduction_band_eV": 0.0, "hole_mass_mₑ": 0.25, "hole_density_of_states_mass_mₑ": 0.52, "effective_density_of_valence_states_at_300_K_per_cm3": 9.4e+18, "valence_top_at": "Γ", "distance_to_the_next_valence_band_eV": 0.0}, "ground_state": {"method": "r²SCAN+rVV10", "program": "dft", "energy_above_hull_meV_per_atom": 67, "magnetic_order": "none"}, "notes_on_the_results": {"notes": ["Spin–orbit coupling, which is left out, takes much of HSE06's gap, so the real masses may be far from these, and even several times lighter.", "Three bands meet at the valence top.", "With spin–orbit coupling the conduction bottom is at Γ, so the electrons' masses may differ from these.", "The remaining notes are on the crystal's structure and ground state.", "Another structure of this formula, one from the Materials Project in space group I4/mcm, lies 37 meV per atom below the crystal."]}, "run_times": {"this_property": ["r²SCAN+rVV10 single point with band energies, 2 runs (12 atoms, 54 k-points): 8 s (bands at 1 k-point) and 15 s (bands at 15 k-points) on 4 vCPUs (AMD EPYC).", "r²SCAN+rVV10 single point with band energies, 5 runs (12 atoms, 54 k-points): from 9 s (bands at 86 k-points) to 27 s (bands at 320 k-points) on 16 vCPUs (AMD EPYC), summing to 1.7 min.", "BoltzTraP2, band interpolation and Boltzmann transport (12 atoms, 7 bands, 567 irreducible k-points): 7 s on 4 vCPUs (AMD EPYC).", "Together these used 29 vCPU-minutes."]}}